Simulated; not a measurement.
{"formula": "TlNpSnBr6", "space_group": "P-31c", "property": "relaxed structure and formation energy", "method": {"name": "r²SCAN+rVV10", "program": "dft", "known_error": "On compounds of Pa to Cm in our tests, with or without rVV10, it missed over 50 measured formation enthalpies by 0.07 to 0.08 eV per atom and 147 volumes by 2.2% on average."}, "notes": ["A learned potential took the relaxation's first steps, and DFT finished it. No distortion of lower symmetry was looked for, except any that an order of spins or orbitals brings, so the crystal may be unstable against one.", "The values with spin–orbit coupling rest on a further run, with no atom moved and the spins started along c. All the others leave it out. With Pa to Cm we haven't tested the coupling's effect on the formation energy against measurement, and it can differ much between functionals and between programs.", "The hull is built from a list of measured and predicted phases of these elements, in the same method. Most of those were relaxed by a learned potential and then loosely by DFT, which in a few left the potential's cell as it was.", "In our tests the cohesive energies of Th to Cm missed by up to 1 eV per atom.", "Without spin–orbit coupling, which lowers free atoms of Tl, Pb, Bi and Po, the cohesive energy is too high.", "Our list of phases has no other structure of this formula, so none was compared.", "A partly filled 5f shell has several states in r²SCAN, and a calculation can end in one that is up to 0.1 eV per atom above the lowest, with another gap and another ranking of the magnetic orders.", "The moments on neptunium are the spins alone, without the orbital moment, which opposes the spin and is usually as large or larger. The real moments on neptunium, and their order, may be quite different, or they may vanish.", "Neptunium has no stable isotope, so this crystal is radioactive.", "r²SCAN+rVV10 can choose the wrong magnetic order, or give one to a crystal that really has none."], "caution": "Some of these results are doubtful; see the notes after them.", "structure": {"cell": {"a": 7.564, "c": 13.632}, "sites": [["Tl", "2b", 0, 0, 0], ["Np", "2c", "1/3", "2/3", 0.25], ["Sn", "2d", "2/3", "1/3", 0.25], ["Br", "12i", 0.0074, 0.3716, 0.1265]], "relaxed_in": "r²SCAN+rVV10", "before_relaxation": {"source": "a calculated one from the Alexandria database", "space_group": "P-31c", "cell": {"a": 7.687, "c": 14.194}, "sites": [["Tl", "2b", 0, 0, 0], ["Np", "2c", "1/3", "2/3", 0.25], ["Sn", "2d", "2/3", "1/3", 0.25], ["Br", "12i", 0.0102, 0.3685, 0.1348]]}}, "values": {"formation_energy_eV_per_atom": -1.3, "energy_above_hull_meV_per_atom": 74, "cohesive_energy_eV_per_atom": 3.48, "band_gap_eV": 1.88, "gap_is_direct": true, "least_direct_gap_eV": 1.88, "density_g_per_cm3": 5.11, "volume_Å3_per_atom": 37.53, "magnetic_order": "ferromagnetic", "kind_of_order_is_decided_in_this_method": false, "net_moment_μB_per_formula_unit": 4.0, "formation_energy_with_spin_orbit_eV_per_atom": -1.25, "band_gap_with_spin_orbit_eV": 1.8, "dimensions_of_bonding": 3, "is_polar": false, "nearest_neighbours_Å": {"Np–Br": 2.9, "Sn–Br": 2.97, "Tl–Br": 3.27}, "neighbours": {"Tl": "6 Br at 3.27 Å [TlBr₆ octahedron, angles 85 to 95°]", "Np": "6 Br at 2.90 Å [NpBr₆ octahedron, angles 85 to 96°]", "Sn": "6 Br at 2.97 Å [SnBr₆ octahedron, angles 83 to 96°]", "Br": "1 Np at 2.90 Å, 1 Sn at 2.97 Å and 1 Tl at 3.27 Å"}, "lowest_mixture_of_other_formulas": [{"formula": "TlSn2Br5", "space_group": "I4/mcm", "share_of_atoms": 0.444, "formation_energy_eV_per_atom": -0.884, "structure_is_from": "the Materials Project"}, {"formula": "NpBr3", "space_group": "P6_3/m", "share_of_atoms": 0.333, "formation_energy_eV_per_atom": -1.952, "structure_is_from": "the Materials Project"}, {"formula": "Tl2NpBr5", "space_group": "Pnma", "share_of_atoms": 0.222, "formation_energy_eV_per_atom": -1.484, "structure_is_by_analogy": true}], "energy_above_that_mixture_meV_per_atom": 74}, "notes_on_the_results": {"notes": ["Through its 6 Br, Tl shares corners with 6 Np and 6 Sn. Through its 6 Br, Np shares edges with 3 Sn, and corners with 6 Tl. Through its 6 Br, Sn shares edges with 3 Np, and corners with 6 Tl.", "The formation energy is relative to hcp Tl, α-Np, grey Sn and solid Br₂.", "The magnetic order is undecided, since the lowest states are too close to rank with confidence. The spins lie 7.6 Å or more apart and hardly couple, so they would be paramagnetic at all but the lowest temperatures.", "The band gap is direct, at Γ. Both edges of the gap belong to the majority spin. r²SCAN puts the filled 5f levels of neptunium too high and the empty ones too low, so the real gap may be much wider than r²SCAN's, as it was by 1.5 to 2 eV in our tests of three dioxides."]}, "run_times": {"relaxation_and_ground_state": ["The learned potential PET-OMat, first guess at the structure, which DFT may not use (18 atoms): 11 s on 4 vCPUs (AMD EPYC).", "r²SCAN+rVV10 single point, 3 runs (18 atoms, 18 k-points, spin-polarised): from 1.7 min (light settings) to 2.8 min on 4 vCPUs (Intel Xeon), summing to 6.5 min.", "r²SCAN+rVV10 single point, 5 runs (spin-polarised, light settings): from 33 s (18 atoms, 32 k-points) to 93 s (36 atoms, 16 k-points) on 16 vCPUs, summing to 4.8 min.", "r²SCAN+rVV10 relaxation, 4 runs (18 atoms, spin-polarised): from 97 s (75 k-points, 2 steps) to 3.5 min (18 k-points, 10 steps) on 16 vCPUs (Intel Xeon), summing to 9.4 min.", "r²SCAN+rVV10 single point with band energies, 3 runs (18 atoms, spin-polarised): from 51 s (12 k-points, bands at 9 k-points) to 95 s (75 k-points, bands at 7 k-points) on 16 vCPUs (Intel Xeon), summing to 4.0 min.", "r²SCAN+rVV10+SOC single point with band energies (18 atoms, 12 k-points, bands at 9 k-points): 4.7 min on 16 vCPUs (Intel Xeon).", "Together these used 6.6 vCPU-hours."]}}